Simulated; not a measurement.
{"formula": "ZrCuZn", "space_group": "P-6m2", "property": "optical response and colour of a metal", "method": {"name": "r²SCAN", "program": "dft", "known_error": "In our tests on 21 metals, its reflectance near 633 nm missed the measured one by 4 percentage points in the median, but by 19 to 28 in copper, TiN and AuAl₂, and in an earlier test by 38 in VN."}, "notes": ["The spectrum is that of independent particles, without local fields or spin–orbit coupling. The free electrons' damping isn't calculated, but taken as 0.1 eV. The transitions between bands are smeared by 0.1 eV, and their lifetimes, which would smooth peaks and dips, are left out.", "A reflectance is a flat surface's at normal incidence, and the colour is that of its mirror reflection in daylight. They and ε are means over polarisations. The film is free-standing and has that mean ε, and the sunlight is AM1.5G. The sphere is far smaller than the wavelength, and a value for a range is a mean over photon energy.", "r²SCAN puts the filled d bands of Cu too high, so any transitions from them begin too low, in a true metal by some tenths of an eV.", "The lowest plasmon is taken as the first energy at which ε₁ rises through zero with an ε₂ under 2, or under 5 if that zero is sharp. The strongest peak of energy loss can lie far higher. Over 8 eV ε₁ often grazes zero, so the plasmon can be many eV wide, and another zero could have counted. Its energy hasn't been tested against measurement."], "caution": "The crystal's structure or ground state is in some doubt; see the notes after the results.", "values": {"unscreened_plasma_energy_of_free_electrons_eV": 4.85, "least_unscreened_plasma_energy_over_polarisations_eV": 3.31, "polarisation_of_plasmon_and_onset": "along c", "lowest_plasmon_eV": 14.96, "interband_onset_eV": null, "reflectance_percent": {"450 nm": 55, "550 nm": 66, "633 nm": 67, "650 nm": 67}, "permittivity_at_633_nm": {"ε1": -12, "ε2": 30}, "interband_ε2": {"0.5 eV": 48, "0.75 eV": 44, "1 eV": 32, "1.25 eV": 32, "1.5 eV": 32, "2 eV": 28, "3 eV": 10, "5 eV": 8.6}, "plasmonic_quality_−ε1/ε2_at_633_nm": 0.41, "colour_CIELAB": {"L*": 84, "a*": -1, "b*": 9, "C*": 9}, "sunlight_absorbed_by_an_opaque_piece_percent": 38, "daylight_through_a_10_nm_film_percent": 21, "width_of_hyperbolic_range_eV": 0.0, "absorption_of_a_small_sphere_in_water_um2_per_um3": {"400 to 700 nm": 15, "700 to 1350 nm": 4.1}, "mean_interband_ε2_from_800_to_2500_nm": 37}, "structure": {"cell": {"a": 4.365, "c": 2.881}, "sites": [["Zr", "1a", 0, 0, 0], ["Cu", "1d", "1/3", "2/3", 0.5], ["Zn", "1f", "2/3", "1/3", 0.5]], "relaxed_in": "r²SCAN", "starting_structure": "a calculated one from the Alexandria database"}, "ground_state": {"method": "r²SCAN", "program": "dft", "energy_above_hull_meV_per_atom": 51, "magnetic_order": "none"}, "notes_on_the_results": {"notes": ["The free electrons' plasma energy is 4.85 eV (3.3 across c and 7.0 along c). The plasmon is given for light polarised along c, where the crystal conducts best. With the transitions between bands, the lowest plasmon lies at 14.96 eV, where that polarisation's ε₁ rises through zero and ε₂, with the free electrons' part, is 0.65.", "Up to 8 eV, the mean ε₂ of the transitions between bands has local peaks of 10 at 4.7 eV and 8.6 at 6.1 eV. For light polarised along c, the ε₂ of the transitions between bands is already over 1 at 0.3 eV, the lowest energy that is looked at, so no onset is given. A clear window, in which it stays under 1 just above the plasmon, is looked for only where the plasmon lies under 5 eV.", "At 633 nm, by axis, ε is −2.8 + 28i across c and −32 + 33i along c. Depending on the polarisation, it reflects 61% across c and 80% along c, a contrast of 19 points.", "Between 0.5 and 5 eV, a small sphere of it in water absorbs with its most prominent peak at 4.25 eV, where its cross-section for each volume is 56 μm² per μm³ and ε is −2.8 + 6.5i for the polarisation that absorbs most. The sphere's plasmon needs ε₁ near −3.5 and a small ε₂.", "From 0.94 eV to 1.89 eV, ε₁ is negative for one polarisation and positive for another, and that is the widest of several such stretches. But to count as hyperbolic it has to be larger in size than ε₂ in both, and no such range is 0.05 eV wide. Within that stretch it comes nearest at 1.73 eV, where ε is 10 + 27i across c and −18 + 51i along c.", "The remaining notes are on the crystal's structure and ground state.", "Another structure of this formula, one from Alexandria in space group P-62m, lies 47 meV per atom below the crystal."]}, "run_times": {"this_property": ["r²SCAN single point with independent-particle optics (3 atoms, 1,500 k-points, 44 bands, k·p interpolation between the k-points): 36 s on 4 vCPUs (Intel Xeon)."]}}